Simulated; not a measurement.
{"formula": "CsAg(BF4)2", "space_group": "R-3", "property": "effective masses", "method": {"name": "r²SCAN without spin–orbit coupling or phonons, as the bare bands' conductivity masses, averaged over each edge's carriers at 300 K", "program": "The DFT code and BoltzTraP2 26.3.1", "known_error": "We have no test on bands as narrow as its holes', whose masses depend strongly on the functional, and whose real carriers often hop as small polarons, while in our tests the electrons' masses of 12 semiconductors were 8% off HSE06's."}, "notes": ["A carrier's mass is the harmonic mean over directions.", "The distance to the next band is the least at one k-point, among the states within 0.1 eV of the edge.", "Values are capped at 50 mₑ. A heavier mass is only rough, and the interpolation's noise can make it far too light.", "Coordinates of k are in the reciprocal axes of the conventional cell.", "The remaining notes are on the crystal's structure and ground state.", "r²SCAN puts Cu's and Ag's filled d levels too high, so such a compound's gap is typically 1 to 2 eV too narrow, and can close."], "caution": "Some of these results are doubtful; see the notes after them.", "structure": {"cell": {"a": 5.204, "c": 24.259}, "sites": [["Cs", "3a", 0, 0, 0], ["Ag", "3b", 0, 0, 0.5], ["B", "6c", 0, 0, 0.2436], ["F", "6c", 0, 0, 0.3017], ["F", "18f", 0.0228, 0.2656, 0.7749]], "relaxed_in": "r²SCAN", "starting_structure": "a calculated one from the Alexandria database"}, "values": {"electron_mass_mₑ": 0.87, "electron_masses_by_direction_mₑ": {"in the ab plane": 0.81, "along c": 1.0}, "electron_density_of_states_mass_mₑ": 0.85, "effective_density_of_conduction_states_at_300_K_per_cm3": 2e+19, "conduction_bottom_at": "Γ", "distance_to_the_next_conduction_band_eV": 2.65, "hole_mass_mₑ": "over 50", "hole_masses_by_direction_mₑ": {"in the ab plane": "over 50", "along c": "over 50"}, "hole_density_of_states_mass_mₑ": 46, "effective_density_of_valence_states_at_300_K_per_cm3": 7.7e+21, "valence_top_at": "zone-boundary point k = (0.5, 0, 0.5)", "distance_to_the_next_valence_band_eV": 0.0}, "ground_state": {"method": "r²SCAN", "program": "dft", "energy_above_hull_meV_per_atom": 16, "magnetic_order": "none"}, "notes_on_the_results": {"notes": ["Holes, whose edge lies at the zone-boundary point k = (0.5, 0, 0.5): 140 mₑ in the ab plane and 2900 along c, with a harmonic mean of 200. Their density-of-states mass, with all bands and valleys, is 45.5 mₑ. At the edge's own wavevector, the next band lies 0.05 eV lower. Among the states within 0.1 eV of the edge, that vertical distance falls to zero.", "A check of the slopes at some points suggests that the interpolation makes the holes about 8% too heavy."]}, "run_times": {"this_property": ["r²SCAN single point with band energies (12 atoms, 49 k-points, bands at 46 k-points): 7 s on 4 vCPUs (AMD EPYC).", "r²SCAN single point with band energies, 4 runs (12 atoms, 49 k-points): from 3 s (bands at 94 k-points) to 24 s (bands at 320 k-points) on 16 vCPUs, summing to 47 s.", "BoltzTraP2, band interpolation and Boltzmann transport (12 atoms, 3 bands, 196 irreducible k-points): 3 s on 4 vCPUs (AMD EPYC).", "Together these used 13 vCPU-minutes."]}}